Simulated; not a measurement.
{"formula": "InSn4S5", "space_group": "I4/m", "property": "optical response and colour of a metal", "method": {"name": "r²SCAN", "program": "dft", "known_error": "In our tests on 21 metals, its reflectance near 633 nm missed the measured one by 4 percentage points in the median, but by 19 to 28 in copper, TiN and AuAl₂, and in an earlier test by 38 in VN."}, "notes": ["The spectrum is that of independent particles, without local fields or spin–orbit coupling. The free electrons' damping isn't calculated, but taken as 0.1 eV. The transitions between bands are smeared by 0.1 eV, and their lifetimes, which would smooth peaks and dips, are left out.", "A reflectance is a flat surface's at normal incidence, and the colour is that of its mirror reflection in daylight. They and ε are means over polarisations. The film is free-standing and has that mean ε, and the sunlight is AM1.5G. The sphere is far smaller than the wavelength, and a value for a range is a mean over photon energy.", "The lowest plasmon is taken as the first energy at which ε₁ rises through zero with an ε₂ under 2, or under 5 if that zero is sharp. The strongest peak of energy loss can lie far higher. Over 8 eV ε₁ often grazes zero, so the plasmon can be many eV wide, and another zero could have counted. Its energy hasn't been tested against measurement."], "values": {"unscreened_plasma_energy_of_free_electrons_eV": 2.46, "least_unscreened_plasma_energy_over_polarisations_eV": 2.36, "polarisation_of_plasmon_and_onset": "along c", "lowest_plasmon_eV": 15.72, "interband_onset_eV": 0.49, "reflectance_percent": {"450 nm": 51, "550 nm": 50, "633 nm": 49, "650 nm": 48}, "permittivity_at_633_nm": {"ε1": 13, "ε2": 20}, "interband_ε2": {"0.5 eV": 0.71, "0.75 eV": 5.9, "1 eV": 22, "1.25 eV": 21, "1.5 eV": 19, "2 eV": 20, "3 eV": 22, "5 eV": 6.8}, "colour_CIELAB": {"L*": 76, "a*": 0, "b*": -1, "C*": 1}, "sunlight_absorbed_by_an_opaque_piece_percent": 51, "daylight_through_a_10_nm_film_percent": 20, "width_of_hyperbolic_range_eV": 0.0, "absorption_of_a_small_sphere_in_water_um2_per_um3": {"400 to 700 nm": 9.9, "700 to 1350 nm": 3.6}, "mean_interband_ε2_from_800_to_2500_nm": 15}, "structure": {"cell": {"a": 9.155, "c": 5.769}, "sites": [["In", "2a", 0, 0, 0], ["Sn", "8h", 0.2014, 0.3969, 0], ["S", "2b", 0, 0, 0.5], ["S", "8h", 0.1041, 0.7087, 0]], "relaxed_in": "r²SCAN", "starting_structure": "a calculated one from the Alexandria database"}, "ground_state": {"method": "r²SCAN", "program": "dft", "energy_above_hull_meV_per_atom": 128, "magnetic_order": "none"}, "notes_on_the_results": {"notes": ["The free electrons' plasma energy is 2.46 eV (2.4 across c and 2.6 along c). The plasmon is given for light polarised along c, where the crystal conducts best. That polarisation's ε₁ first rises through zero at 0.49 eV, but with an ε₂ of 6.7 that is too damped to count as a plasmon. The lowest zero that is sharp, or has little loss, is the plasmon at 15.72 eV.", "Up to 8 eV, the mean ε₂ of the transitions between bands has local peaks of 21 at 1.3 eV, 22 at 3.0 eV and 5.1 at 7.7 eV. For light polarised along c, the ε₂ of the transitions between bands first reaches 1 at 0.49 eV. A clear window, in which it stays under 1 just above the plasmon, is looked for only where the plasmon lies under 5 eV.", "The absorption of a small sphere of it in water has no strong, clear peak between 0.5 and 5 eV, but rises to 78 μm² per μm³ by 5 eV. The sphere's plasmon needs ε₁ near −3.5 and a small ε₂.", "From 3.03 eV to 3.12 eV, ε₁ is negative for one polarisation and positive for another. But to count as hyperbolic it has to be larger in size than ε₂ in both, and no such range is 0.05 eV wide. Within that stretch it comes nearest at 3.06 eV, where ε is 1.2 + 20i across c and −1.5 + 25i along c."]}, "run_times": {"this_property": ["r²SCAN single point with independent-particle optics (10 atoms, 256 k-points, 128-point k-mesh for the optics, 118 bands, k·p interpolation between the k-points): 44 s on 4 vCPUs (Intel Xeon)."]}}